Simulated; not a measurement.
{"formula": "FeCo3", "space_group": "P4/nmm", "property": "magnetic ground state among collinear orders", "method": {"name": "r²SCAN", "program": "dft", "known_error": "On metals of V to Ni other than oxides and halides in our tests, it told rightly whether a magnet has a net moment or is an antiferromagnet in 82 of 96, made strong magnets' net moments 14% too large on average, and gave moments to 13 of 22 that have no magnetic order. Its competing phases and elements may have used any of our builds. Put on one zero, their energies agreed within 0.13 meV per atom in nine of ten, but about one magnetic run in fifty ended in another state."}, "notes": ["The moments are spins alone, and a site's is that within a sphere whose radius is about 0.4 of its atom's shortest bond.", "A label such as Co1 counts that element's sites, in the structure's order.", "Moments that are too large can reverse the polarisation's sign, as they do in iron.", "r²SCAN puts the magnetic metals Cr, Fe and Co too low in energy beside many of their compounds, so one that has been made can seem unstable, most of all where that element is among its competing phases.", "In our tests r²SCAN made most magnetic metals' net moments too large, a few by over half. A weak moment can be several times too large, and even a large one may not be real."], "caution": "Some of these results are doubtful; see the notes after them.", "values": {"magnetic_order": "ferromagnetic", "kind_of_order_is_decided_in_this_method": true, "net_moment_μB_per_formula_unit": 8.53, "magnetisation_T": 2.22, "site_moments_μB": {"Fe": 2.99, "Co1": 2.07, "Co2": 1.96, "Co3": 1.97}, "spin_polarisation_at_fermi_level_percent": -63, "list_of_orders": [{"order": "parallel spins", "energy_meV_per_magnetic_atom": 0}, {"order": "spins opposed in none of the Co1–Co1 pairs at 2.41 Å, none of the Co3–Fe pairs at 2.44 Å, none of the Co2–Fe pairs at 2.45 Å, none of the Co1–Co2 pairs at 2.45 Å and all of the Co3–Co3 pairs at 2.45 Å", "energy_meV_per_magnetic_atom": 90}, {"order": "spins opposed in all of the Co1–Co1 pairs at 2.41 Å, none of the Co3–Fe pairs at 2.44 Å, none of the Co2–Fe pairs at 2.45 Å, none of the Co1–Co2 pairs at 2.45 Å and none of the Co3–Co3 pairs at 2.45 Å", "energy_meV_per_magnetic_atom": 102}, {"order": "Co opposed to Fe (spins opposed in none of the Co1–Co1 pairs at 2.41 Å, all of the Co3–Fe pairs at 2.44 Å, all of the Co2–Fe pairs at 2.45 Å, none of the Co1–Co2 pairs at 2.45 Å and none of the Co3–Co3 pairs at 2.45 Å) (1.3 to 2.1 μB on Co)", "energy_meV_per_magnetic_atom": 424}]}, "structure": {"origin_choice": 2, "cell": {"a": 2.813, "c": 11.301}, "sites": [["Fe", "2c", 0.25, 0.25, 0.1879], ["Co", "2c", 0.25, 0.25, 0.4399], ["Co", "2c", 0.25, 0.25, 0.6863], ["Co", "2c", 0.25, 0.25, 0.9364]], "relaxed_in": "r²SCAN", "starting_structure": "a calculated one from the Alexandria database"}, "ground_state": {"method": "r²SCAN", "program": "dft", "energy_above_hull_meV_per_atom": 6}, "notes_on_the_results": {"notes": ["By their coarse meshes of k-points, the list's energies can be several meV off.", "The polarisation is averaged over about 0.1 eV, and is negative since it favours the minority spin.", "This is the lowest state found from 42 collinear starts. The list's distances and energies, per Fe or Co atom, are from rougher runs with fewer k-points, on the structure relaxed from parallel spins. With the two compared states relaxed and with the full k-points, the best other state lies 85 meV per Fe or Co atom higher. The list leaves out further states, from +155 up."]}}